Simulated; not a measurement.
{"formula": "Rb2Hg3Te4", "space_group": "Pbcn", "property": "band gap", "method": {"name": "HSE06, without phonons or spin–orbit coupling, but for the values that name the coupling", "program": "dft", "known_error": "In our tests on 150 semiconductors to which it gave 1 to 4 eV, HSE06 missed the measured gap by 0.3 eV on average, and was up to about 1 eV too narrow in ionic ones."}, "notes": ["The change that spin–orbit coupling makes to the gap is from HSE06 made self-consistent with it.", "HSE06's band edges weren't searched for again with the coupling, so its gap with that may really be narrower.", "In our tests on 16 gaps under 4 eV, HSE06 with the coupling was 0.2 eV narrower than measured on average, and it can be 1 eV narrower in an ionic crystal."], "caution": "The crystal's structure or ground state is in some doubt; see the notes after the results.", "values": {"band_gap_eV": 1.87, "gap_type": "direct", "valence_top_at": "Γ", "conduction_bottom_at": "Γ", "least_direct_gap_eV": 1.87, "band_gap_with_spin_orbit_eV": 1.67, "least_direct_gap_with_spin_orbit_eV": 1.67}, "structure": {"cell": {"a": 12.15, "b": 7.313, "c": 14.435}, "sites": [["Rb", "8d", 0.1341, 0.1581, 0.0444], ["Hg", "4c", 0, 0.3958, 0.25], ["Hg", "8d", 0.1548, 0.1598, 0.7519], ["Te", "8d", 0.0762, 0.3602, 0.6085], ["Te", "8d", 0.1554, 0.1652, 0.3439]], "relaxed_in": "r²SCAN+rVV10", "starting_structure": "a calculated one from the Materials Project"}, "ground_state": {"method": "r²SCAN+rVV10", "program": "dft", "energy_above_hull_meV_per_atom": 0, "band_gap_eV": 1.51, "band_gap_with_spin_orbit_eV": 1.34, "magnetic_order": "none"}, "notes_on_the_results": {"notes": ["The remaining notes are on the crystal's structure and ground state.", "The ground state's band edges weren't searched for again with spin–orbit coupling, so its gap with that may be too wide."]}, "run_times": {"this_property": ["HSE06 single point with band energies (36 atoms, 4 k-points, bands at 7 k-points): 2.0 min on 32 vCPUs (AMD EPYC).", "HSE06 single point (36 atoms, 4 k-points): 38 s on 32 vCPUs (AMD EPYC).", "HSE06+SOC single point (36 atoms, 4 k-points): 3.6 min on 32 vCPUs (AMD EPYC).", "Together these used 3.3 vCPU-hours."]}}